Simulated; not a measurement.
{"formula": "Cs2(O2)Cl", "space_group": "C2/m", "property": "band gap", "method": {"name": "HSE06, without phonons or spin–orbit coupling", "program": "dft", "known_error": "We have no test on such magnets, and in our tests on 44 magnetic insulators of 3d metals HSE06 missed the measured gap by 0.7 eV on average."}, "notes": ["The least direct gap is taken within one spin.", "HSE06's band edges were sought on its k-mesh, at points where the ground state's bands lie at or near their edges, and where its own levels pointed to a narrower gap. So a place that symmetry doesn't fix is usually taken from those bands, and is only rough.", "Coordinates of k are in the reciprocal axes of the conventional cell.", "The remaining notes are on the crystal's structure and ground state.", "r²SCAN+rVV10 can choose the wrong magnetic order, or give one to a crystal that really has none."], "caution": "The crystal's structure or ground state is in some doubt; see the notes after the results.", "values": {"band_gap_eV": 2.52, "gap_type": "indirect", "valence_top_at": "zone-boundary point k = (0.5, 0.5, 0)", "conduction_bottom_at": "zone-boundary point k = (0.5, 0.5, −0.5)", "least_direct_gap_eV": 2.68, "least_direct_gap_at": "near k = (0.51, 0.39, 0.09)", "sizes_of_the_largest_moments_within_atomic_spheres_μB": {"O": 0.31}}, "structure": {"cell": {"a": 9.331, "b": 5.739, "c": 5.533, "beta": 118.35}, "sites": [["Cs", "4i", 0.2643, 0, 0.7384], ["Cl", "2a", 0, 0, 0], ["O", "4i", 0.4345, 0, 0.3764]], "relaxed_in": "r²SCAN+rVV10", "starting_structure": "a calculated one from the Alexandria database"}, "ground_state": {"method": "r²SCAN+rVV10", "program": "dft", "energy_above_hull_meV_per_atom": 21, "band_gap_eV": 0.81, "magnetic_order": "ferromagnetic", "kind_of_order_is_decided_in_this_method": false}, "notes_on_the_results": {"notes": ["Both edges belong to the minority spin.", "The remaining notes are on the crystal's structure and ground state.", "Another structure of this formula, one from Alexandria in space group P4/mbm, lies 12 meV per atom below the crystal.", "The magnetic order is undecided, since the lowest states are too close to rank with confidence.", "The gap depends on the order: in r²SCAN+rVV10 and on the same k-points, another state, with opposed spins and no net moment, has a gap that is 0.12 eV wider."]}, "run_times": {"this_property": ["HSE06 single point with band energies (5 atoms, 48 k-points, bands at 5 k-points, spin-polarised): 18 s on 16 vCPUs (Intel Xeon)."]}}